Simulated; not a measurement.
{"subject": "Diffusion of one Mg adatom on Fe(100)", "series": ["Adatoms on Fe(100), in which the adatom changes", "Mg adatoms on metals' bcc (100) faces, in which the substrate's metal changes"], "method": {"RPBE": "Plane-wave PAW in the DFT code, with a cutoff of 420 eV (the middle of a smooth one), 3 × 3 k-points centred on Γ, Gaussian smearing of 0.15 eV extrapolated to zero, and a dipole correction. Spin is collinear, with a free moment. Each site and saddle is converged to 0.03 eV/Å on DFT's own forces, and each saddle's DFT curvature along its path is negative or nearly zero, unless a doubt says otherwise. Forces had an SCF tolerance of 1e-6 eV an atom, which is looser than the default. Each energy had the default, and the program's search for lower electronic states. In a magnetic slab that search keeps the order of the slab's moments.", "r²SCAN+rVV10": "Converged in the same way at its own lattice constant (-0.2%), with a cutoff of 510 eV. Its points began at RPBE's, and it had no search of its own for other sites or paths.", "search": "The learned potential PET-OMat-S v1.0.0, corrected to this case's 23 RPBE points, proposed the structures. From 5 unlike places it found 1 site and traced 2 paths between sites, and 2 exchanges with one surface atom, of which DFT followed the lowest if it came within about 0.6 eV of the hops. Every energy here is DFT's, but which sites a saddle joins, and the stability of each point in other directions, rest on that corrected potential.", "left_out": "The energies have no zero-point or thermal part, and no spin–orbit coupling. The cell is neutral, and the surface has no defects but those named."}, "known_errors": ["Against 87 measured barriers on flat faces, mostly of metals, r²SCAN+rVV10's median error is 26% (0.08 eV), more often too high than too low, which misses our mark of 20%. Between cases that share an adatom or a substrate and differ by over 0.1 eV, it has the right order in 169 of 186 pairs, with a mean error of 47% of the mean difference. The measurements have errors too, and those of different laboratories sometimes differ severalfold. On the 67 that all three have, the median errors are 25% in r²SCAN+rVV10, 26% in PBEsol and 19% in RPBE.", "Against 26 measured adsorption energies of metal atoms, nearly all on metals, r²SCAN+rVV10's median error is 26% (0.53 eV; always guessing the measured median gives 15%), and it binds too strongly in 21. That misses our mark of 10%.", "A harder search from other starts, begun on another potential, was made for 24 random cases of this sort. It changed none of 31 barriers by over 0.03 eV, and 2 more had a value in only one of the searches. Rearranged structures are only met by chance, and it met one over 0.1 eV below the usual search's lowest in 1 of those cases. In one its lowest site was 1.6 eV (20%) higher.", "In 15 random cases on flat metals, two more layers with a finer k-mesh and more vacuum changed barriers by a mean of 0.01 eV (2% of their mean size) and at most 0.03 eV, and adsorption energies by a mean of 0.04 eV (1% or less of their mean size) and at most 0.14 eV. In 1 case the larger cell gave no barrier. In one more the two cells' lowest sites were unlike structures, 2.8 eV apart.", "In 11 random cases on flat metals, a wider cell changed barriers by a mean of 0.01 eV (3% of their mean size) and at most 0.07 eV, and adsorption energies by a mean of 0.04 eV (1% of their mean size) and at most 0.11 eV. In one more the two cells' lowest sites were unlike structures, 1.1 eV apart."], "meanings": "An adsorption energy is from the clean slab and the free atom, and is negative where the atom binds. A barrier for hopping is the highest saddle on the lowest route that was found from the adatom's lowest site to a copy of it, less that site's energy. A structure counts as rearranged, and not as a site, if an atom of the slab has left its place, or if the adatom lies over 2 Å below where it would touch the slab from above (by covalent radii). In an exchange the adatom takes a surface atom's place, and that atom becomes the adatom. Its barrier also counts from the lowest site.", "energies_eV": {"barrier for hopping, in the easiest direction": {"RPBE": 0.234, "r²SCAN+rVV10": 0.307}, "barrier for exchange with a surface atom": {"RPBE": 0.629, "r²SCAN+rVV10": 0.936}, "adsorption energy": {"RPBE": -1.24, "r²SCAN+rVV10": -1.616}}, "rates_per_second": {"about": "At 25, 100, 250 and 400 °C, for crossing one copy of that saddle from the site that its barrier counts from, by transition-state theory with no tunnelling or recrossing. Every method takes RPBE's prefactors, which treat the adatom alone, on a held slab, as a quantum harmonic oscillator. The prefactors haven't been checked against measurements, and an error of 0.1 eV in a barrier changes a rate 49-fold at 25 °C and 5.6-fold at 400 °C.", "hopping, in the easiest direction": {"prefactor": "3.5e12, 3.4e12, 3.4e12, 3.4e12 (from vibrations of 3.6, 4.7 and 5.6 THz at the site, and 5.0 and 5.7 THz across the saddle)", "RPBE": "3.8e8, 2.4e9, 1.9e10, 6.1e10", "r²SCAN+rVV10": "2.2e7, 2.5e8, 3.8e9, 1.7e10"}, "exchange with a surface atom": {"prefactor": "3.5e12, 3.4e12, 3.4e12, 3.4e12 (assumed to be that for hopping in the easiest direction, so these rates may be tenfold off or more)", "RPBE": "8.0e1, 1.1e4, 3.0e6, 6.7e7", "r²SCAN+rVV10": "5.2e-4, 7.8e-1, 3.3e3, 3.4e5"}}, "routes_in_RPBE": {"barrier for hopping, in the easiest direction": "Routes of this height span the whole plane. On the corrected potential one of them has 1 move, of 2.9 Å, and advances by (0.0, -2.9) Å.", "barrier for exchange with a surface atom": "On the corrected potential the Fe atom that is pushed out ends 4.3 Å from where the adatom was."}, "sites_and_saddles_in_RPBE": {"lowest site": {"place": "a fourfold hollow", "nearest_neighbours_A": "4 Fe at 2.75, 1 Fe at 3.11", "height_over_the_clean_slab's_outermost_atom_A": 1.75, "most_displaced_atom_of_the_slab": "Fe, by 0.18 Å", "adatom's_Bader_charge_e": 0.94, "adatom's_Hirshfeld_moment_muB_along_the_top_layer's": -0.14, "change_in_the_work_function_eV": -0.1, "atoms_around_the_adatom_A": "Mg 0.00 0.00 0.00; Fe -1.38 1.60 -1.76; Fe -1.38 -1.60 -1.76; Fe 1.39 1.60 -1.76; Fe 1.39 -1.59 -1.76; Fe 0.00 0.00 -3.11"}, "saddle of the hop": {"energy_over_the_lowest_site_eV": 0.234, "place": "a bridge", "nearest_neighbours_A": "2 Fe at 2.58", "height_over_the_clean_slab's_outermost_atom_A": 1.84, "most_displaced_atom_of_the_slab": "Fe, by 0.31 Å", "adatom's_Bader_charge_e": 0.86, "adatom's_Hirshfeld_moment_muB_along_the_top_layer's": -0.11, "change_in_the_work_function_eV": -0.15, "adatom's_rough_share_of_the_motion_along_the_path": 0.97, "atoms_around_the_adatom_A": "Mg 0.00 0.00 0.00; Fe 0.00 -1.73 -1.92; Fe 0.00 1.73 -1.92; Fe -1.37 0.00 -3.23; Fe 1.37 0.00 -3.23; Fe -2.72 -1.43 -1.81; Fe -2.72 1.43 -1.81; Fe 2.72 -1.43 -1.81; Fe 2.72 1.43 -1.81"}, "saddle of the exchange": {"energy_over_the_lowest_site_eV": 0.629, "nearest_neighbours_A": "3 Fe at 2.68, 1 Fe at 2.78, 1 Fe at 2.89", "height_over_the_clean_slab's_outermost_atom_A": 1.3, "most_displaced_atom_of_the_slab": "Fe, by 1.50 Å, with its neighbours 1 Fe at 2.34, 2 Fe at 2.38, 1 Fe at 2.62, 1 Mg at 2.68 Å", "adatom's_Bader_charge_e": 1.09, "adatom's_Hirshfeld_moment_muB_along_the_top_layer's": -0.03, "change_in_the_work_function_eV": 0.03, "adatom's_rough_share_of_the_motion_along_the_path": 0.19, "atoms_around_the_adatom_A": "Mg 0.00 0.00 0.00; Fe -0.91 -2.15 -1.32; Fe -1.85 1.85 -0.60; Fe 2.15 0.91 -1.32; Fe 0.49 -0.48 -2.69; Fe 1.84 -1.84 -1.26; Fe -2.29 -0.45 -2.61; Fe 0.45 2.29 -2.61"}, "end of the exchange": {"energy_over_the_lowest_site_eV": 0.002, "nearest_neighbours_A": "1 Fe at 2.64, 1 Fe at 2.68, 2 Fe at 2.77, 1 Fe at 2.84, 2 Fe at 2.90, 2 Fe at 3.03", "height_over_the_clean_slab's_outermost_atom_A": 0.49, "most_displaced_atom_of_the_slab": "Fe, by 2.72 Å, with its neighbours 1 Fe at 2.31, 2 Fe at 2.43, 1 Mg at 2.64 Å", "place": "in the place of the atom that it pushed out", "adatom's_Bader_charge_e": 1.39, "adatom's_Hirshfeld_moment_muB_along_the_top_layer's": -0.06, "change_in_the_work_function_eV": -0.02, "atoms_around_the_adatom_A": "Mg 0.00 0.00 0.00; Fe -1.74 1.75 0.94; Fe 1.33 -1.33 -1.91; Fe -1.52 -1.32 -1.90; Fe 1.32 1.52 -1.90; Fe -1.52 1.52 -1.86; Fe -0.11 -2.85 -0.52; Fe 2.85 0.11 -0.52; Fe -3.00 0.17 -0.43; Fe -0.17 3.00 -0.43; Fe -0.10 0.10 -3.38; Fe 2.73 -2.73 -0.51; Fe 2.73 2.94 -0.50; Fe -2.94 -2.73 -0.50"}}, "clean_surface": {"work_function_eV": {"RPBE": 3.71, "r²SCAN+rVV10": 3.82}, "top_layer's_d_band_centre_from_the_Fermi_level_eV": {"RPBE": {"Fe": -1.15}}, "largest_Hirshfeld_moment_of_an_atom_muB": {"RPBE": 3.12, "r²SCAN+rVV10": 3.29}}, "free_atom": {"moment_muB": {"RPBE": 0.0, "r²SCAN+rVV10": 0.0}}, "run_times": ["r²SCAN+rVV10 relaxation of a bulk metal in the DFT code (1 atoms): 10 s on 8 vCPUs (AMD EPYC).", "r²SCAN+rVV10 relaxation of a clean slab (96 atoms): 678 s on 16 vCPUs (AMD EPYC).", "RPBE relaxation of a bulk metal in the DFT code (1 atoms): 7 s on 8 vCPUs (AMD EPYC).", "RPBE relaxation of a clean slab, 2 runs (96 atoms): 72 to 321 s each on 16 vCPUs (AMD EPYC).", "search for sites and paths on the learned potential PET-OMat-S v1.0.0 (97 atoms): 96 s on 8 vCPUs (Intel Xeon).", "RPBE single points that steer the search in the DFT code, 6 runs (97 atoms): 10 to 17 s each on one H100.", "search for sites and paths on the learned potential PET-OMat-S v1.0.0, corrected to the DFT points so far, 4 runs (97 atoms): 122 to 231 s each on 8 vCPUs (AMD EPYC, Intel Xeon).", "RPBE points that settle a minimum, and its search for lower states, in the DFT code, 2 runs (97 atoms): 41 to 54 s each on one H100.", "RPBE points that settle a saddle, and its search for lower states, in the DFT code, 2 runs (97 atoms): 47 to 49 s each on one H100.", "RPBE single point of a clean slab, with the search for lower states, in the DFT code (96 atoms): 370 s on 16 vCPUs (AMD EPYC).", "RPBE states of a free atom in the DFT code (1 atoms): 7 s on 8 vCPUs (AMD EPYC).", "RPBE single points for the adatom's vibrations in the DFT code, 2 runs (97 atoms): 32 to 35 s each on one H100.", "r²SCAN+rVV10 single point of a clean slab, with the search for lower states, in the DFT code (96 atoms): 722 s on 16 vCPUs (AMD EPYC).", "r²SCAN+rVV10 states of a free atom in the DFT code (1 atoms): 47 s on 8 vCPUs (AMD EPYC).", "r²SCAN+rVV10 points that settle a minimum, and its search for lower states, in the DFT code (97 atoms): 85 s on one H100.", "r²SCAN+rVV10 points that settle a saddle, and its search for lower states, in the DFT code, 2 runs (97 atoms): 79 to 83 s each on one H100."]}